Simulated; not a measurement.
{"defect": "Si in place of Ga", "passivant": "H", "place": "0.7 Å into the GaN from interface 1, the Ga face, (0001), of GaN under SiO₂", "stack": "SiO₂ on the polar faces of GaN", "series": ["H beside Si on the Ga site of GaN in a stack of SiO₂ on the polar faces of GaN, by its depth at interface 1, the Ga face, (0001), of GaN under SiO₂"], "model": "The clean cell has 266 atoms and is 11.5 × 11.5 Å in the plane. It repeats 12 Å of GaN and 13 Å of amorphous SiO₂, with no vacuum. In the plane the GaN has r²SCAN's lattice constant (a = 3.184 Å). The film is one small, fully bonded network of about 2.3 g/cm³, which stands in for the glass. Interface 1 has 12 Ga–O bonds to the film. Interface 2 has seven N–Si and four N–Ga bonds to the film, with four Ga atoms in the film beside it. Both faces' bonding was chosen by counting electrons, to fill every bond and to offset the crystal's polarisation. The cell has one threefold Ga atom and three threefold O atoms. The cell is one of 48 networks that were annealed by switching bonds under a model of springs, with six H atoms on chosen sorts of site. The learned potential PET-MAD relaxed the lowest, and r²SCAN chose among eight for a low energy, a clean gap, a small field in the channel and a usual density. The cell was aged until 47 anneals and pushes with PET-MAD proposed nothing that r²SCAN put 0.01 eV lower. r²SCAN then relaxed its atoms and its period. A real interface has many local structures, and this is only one.", "method": "Plane-wave PAW DFT in our DFT code, with waves that fade out about a cutoff of 510 eV and end at 561, the one k-point (¼, ¼, ¼) and 0.01 eV of Gaussian smearing. The meta-GGA r²SCAN and the screened hybrid HSE06 each relaxed all the atoms, at a fixed lattice. The learned potential PET-MAD, which knows no charge, relaxed 54 starts of the bare defect and 92 with the passivant, and proposed their forms. Rough neutral single points, and then the relaxed states' orbitals, suggested which charges could be stable with the Fermi level between about -1.0 and 4.8 eV on HSE06's scale below. No charge past ±4 was tried, nor past ±2 in a cell that differs from the clean one only by an O atom or an added H. r²SCAN relaxed the likeliest forms, and any that were built by rule, with the charge +4, +3, +2, +1, 0 or −1 when bare and +2, +1 or 0 with the passivant. In each charge that the bare defect or the passivated one held, it also relaxed any new form among the lowest two that another learned potential found from those forms and 32 or more distortions. For the bare and the passivated defect that search had two rounds, whose starts and forms are counted together, repeats included. The second had more and other distortions, and handed up to twice as many forms to r²SCAN. Since the first binding energies suggested that the two cells had settled differently, each was then also started from the other's stable states, with the passivant taken out or put in as ions. HSE06 relaxed the lowest of them, and further starts. Each charge's lowest state was then solved again with a free spin and a search for lower electronic states. A charge counts only if it stays at the defect, and its periodic images are removed by this study's own solution of Komsa and Pasquarello's model for layered dielectrics. The single points are only of the charges that HSE06 holds. So small a cell can't show a shallow level. A layer's band edges are calculated apart, in the same functional on a k-mesh, and lined up by the potential at its inner atoms. They are the bulk material's, and lack a thin layer's confinement, though a monolayer's are those of the lone sheet. A crystal's have r²SCAN's shift from spin–orbit coupling, which nothing else has, and a glass's lie in the tails of its bands. No energy has vibrations or temperature.", "known_errors": "Against 10 measured activation energies of H₂'s reaction with dangling bonds and of the H's loss, with zero-point terms, HSE06 was 0.35 eV off on average (16% of their size). That missed our marks, but beat predicting no change between like cases. The others' mean misses were: HISS 0.36 eV (17%), r²SCAN 0.39 eV (18%). At the Si and Ge of a channel, its barriers counted from H₂ in the gas were on average 0.33 eV too low (21%), and its energies to free an H atom 0.48 eV too high (18%). Some of the measured barriers count from H₂ dissolved in the oxide, which could move that first error by 0.1 eV (6%) either way. Those are all in Si, SiGe, SiC or SiO₂, and no other material's, passivant's or step's energy was checked. r²SCAN's anharmonic X–H stretches were on average 2.6% from 12 measured ones, some of them on free surfaces. That failed our check, as it did no better between like cases than predicting no change. Against 10 measured levels of dangling bonds at Si and SiC under SiO₂, HSE06 was 0.58 eV off on average (28% of the gap). That failed our check, as it did no better between like cases than predicting no change. On Si its +1/0 levels were on average 0.31 eV too low (28%), and its 0/−1 levels 0.13 eV too high (12%). On SiC those of a C adatom over a second-layer C, which may not be the measured centre, were 2.01 eV too high (62%). On the hollow site, which was tried afterwards, its +1/0 level was 0.43 eV too low (13%), and its 0/−1 level 0.92 eV too high (28%). Against 46 measured levels of main-group defects in bulk crystals, placed in the middle of such stacks' channels, HSE06 gave a value for 43, and was 0.13 eV off on average (7% of the gap). That missed our marks, but beat predicting no change between like cases. Against 24 measured levels of transition metals placed likewise, HSE06 was 0.18 eV off on average (13% of the gap). That passed our check. Against 9 measured levels in insulators, which are less surely assigned, HSE06 gave a value for 7, and was 0.54 eV off on average (8% of the insulator's calculated gap), mostly too low. That missed our marks, but beat predicting no change between like cases. Against 36 measured valence offsets at insulators, HSE06 was 0.73 eV off on average (36% of their size), mostly too low. That missed our marks, but beat predicting no change between like cases. HSE06's isotropic hyperfine couplings were a median of 22% from 9 measured ones. That missed our marks, but beat predicting no change between like cases. This stack's HSE06 barrier for holes from GaN into amorphous SiO₂, at its (0001) face, is 1.16 eV (53%) under the median of 4 laboratories' measurements, which span 1.4 eV. This stack's HSE06 barrier for holes from GaN into amorphous SiO₂, at its (000-1) face, is 1.60 eV (60%) under the median of 2 laboratories' measurements, which span 1.1 eV. This stack's HSE06 barrier for electrons from GaN into amorphous SiO₂, at its (0001) face, is 0.31 eV (11%) over one laboratory's measurement. This stack's HSE06 barrier for electrons from GaN into amorphous SiO₂, at its (000-1) face, is 1.10 eV (52%) over one laboratory's measurement. A 4×4 k-mesh moved r²SCAN's formation energies of seven defects by up to 0.03 eV (about 1%) in a stack on Si that is 12 Å wide, and a Si vacancy's by 0.18 eV (about 5%) in one of 11 Å. The search for forms had one round unless the method says two, and it can miss a lower one, above all in a glass. After one round, a harder search put some charge over 0.1 eV lower in r²SCAN in 18 of 70 random defects, by 0.55 eV on average (19% of those formation energies) and up to 1.3. After two, a third round did so in 8 of 50 others, by 0.47 eV on average (23% of those formation energies) and up to 1.0. A state with fewer than two unpaired electrons had our DFT code's light search for lower electronic states, and its standard one lowered none of 180 such states. In 139 defects, VASP's r²SCAN levels on the same structures differed by 0.02 eV on average (0.8% of the first layer's HSE06 gap). In 73 cases drawn at random, a wider search from another seed found a passivated form over 0.1 eV lower in r²SCAN for 21, by up to 3.44 eV (74% of its binding energy). In 69 cases, VASP's r²SCAN binding energy on the same structures differed by 0.03 eV on average (0.5%).", "notes": ["The lone interstitial: In HSE06's charge +1 it brings the new bonds N8–Ga53 and N68–H267. In HSE06's charge −1 it brings the new bonds Ga48–H267, Ga55–H267 and Ga58–H267.", "Bare: In HSE06 these atoms have left their sites in the clean stack, by up to 1.7 Å: in charge −1, O153 and O243. The energies and levels of such a charge include that rearrangement.", "With the passivant: The defect may have further levels in its own layer's wider gap, since a charge whose orbital lies in the bands of GaN can't be kept on it here.", "With the passivant: In charge +2 it lies 0.5 Å into the amorphous SiO₂ from interface 1, the Ga face, (0001), of GaN under SiO₂.", "With the passivant: At a level outside the gap of GaN, one of the two charges would in time give its carrier to those bands. It stays at the defect here, since this thin cell's gap is wider or its own atoms hold it."], "conventions": "Edges, levels and orbitals count from each functional's own valence edge of GaN, where that layer comes nearest to the bare defect, though a lone interstitial inside that layer counts from the edge at its own place. A built-in field makes that edge vary with depth, which moves any energy that changes the charge. A binding energy is what it takes to remove the passivant, and a reaction energy is negative where passivation gives energy off. An energy at an edge or at mid-gap has the Fermi level there in GaN, and each defect in its lowest held charge. Atoms keep their numbers in the clean stack, added ones follow those, and z runs across the layers. Each near atom is at its periodic image nearest the defect, so a bond may cross the cell's edge. An IAO charge is an atom's charge in our DFT code's intrinsic atomic orbitals.", "band_edges_eV": {"HSE06": {"GaN": {"valence": 0.0, "conduction": 3.21}, "amorphous SiO₂": {"valence": -1.03, "conduction": 6.44}}, "HISS": {"GaN": {"valence": 0.0, "conduction": 4.06}, "amorphous SiO₂": {"valence": -1.33, "conduction": 7.21}}, "TASK": {"GaN": {"valence": 0.0, "conduction": 3.11}, "amorphous SiO₂": {"valence": -0.91, "conduction": 7.58}}, "r²SCAN": {"GaN": {"valence": 0.0, "conduction": 2.36}, "amorphous SiO₂": {"valence": -0.76, "conduction": 5.6}}, "G₀W₀ from HSE06, in the bulk crystal, on HSE06's scale, with no like correction to the defect's levels": {"known_error": "G₀W₀'s edges aren't shown to be better than the hybrids'. It has no vertex terms or vibrations, its gap of Si is 1.41 eV, or 26% over the 1.12 measured at room temperature, and a start from r²SCAN made seven crystals' gaps 6 to 15% narrower.", "GaN": {"valence": -0.8, "conduction": 3.11}}}, "binding_energy_eV": {"against a free H atom": {"with both in charge +1": {"HSE06": 0.95, "HISS": 0.88, "r²SCAN": 1.05}, "with both in charge 0": {"HSE06": 2.85, "HISS": 2.83, "r²SCAN": 2.72}, "at the valence edge": {"HSE06": 4.44, "HISS": 4.87, "r²SCAN": 3.88}, "at mid-gap": {"HSE06": 2.84, "HISS": 2.84, "r²SCAN": 2.7}, "at the conduction edge": {"HSE06": 2.38, "HISS": 2.01, "r²SCAN": 2.6}}, "against interstitial H, as found at one place 4.8 Å into the GaN": {"at the conduction edge, where HSE06 gives that the charge −1": {"HSE06": 1.88, "r²SCAN": 2.25}}}, "reaction_energy_at_mid-gap_eV": {"exchanging atoms with H₂ molecules": {"HSE06": -0.57, "HISS": -0.58, "r²SCAN": -0.37}}, "effect on the gap of GaN": {"bare, it has a deep level in the gap; with the passivant, it has a deep level in the gap": ["HSE06", "HISS", "TASK", "r²SCAN"]}, "lowest_held_charges_as_the_Fermi_level_rises_through_that_gap": {"bare": {"HSE06": ["+1", "−1"], "HISS": ["+1", "−1"], "TASK": ["+1", "−1"], "r²SCAN": ["+1", "−1"]}, "passivated": {"HSE06": ["+2", "0"], "HISS": ["+2", "0"], "TASK": ["+2", "0"], "r²SCAN": ["+2", "0"]}}, "charge_transition_levels_eV": {"bare": {"+1/0, which are never the lowest together in HSE06": {"HSE06": 3.0, "HISS": 3.48, "TASK": 2.41, "r²SCAN": 2.31}, "+1/−1": {"HSE06": 2.87, "HISS": 3.36, "TASK": 2.27, "r²SCAN": 2.28}, "0/−1, which are never the lowest together in HSE06": {"HSE06": 2.73, "HISS": 3.24, "TASK": 2.12, "r²SCAN": 2.25}}, "passivated": {"+2/+1, which are never the lowest together in HSE06": {"HSE06": 3.49, "HISS": 3.99, "TASK": 3.05, "r²SCAN": 2.84}, "+2/0": {"HSE06": 2.3, "HISS": 2.76, "TASK": 1.79, "r²SCAN": 1.74}, "+1/0, which are never the lowest together in HSE06": {"HSE06": 1.1, "HISS": 1.53, "TASK": 0.54, "r²SCAN": 0.63}}}, "agreement_of_the_functionals": {"spread_of_the_binding_energy_at_mid-gap": "0.14 eV, or 5% of HSE06's binding energy", "all_give_the_reaction_with_the_elements_one_sign": true}, "bare_at_mid-gap_in_HSE06": [{"charge": "+1", "net_spin_moment_mu_B": 0, "atoms": [{"atom": "Si267", "bonds_angstrom": {"O241": 1.639, "N134": 1.787, "N133": 1.792, "N131": 1.809}, "bond_angles_degrees": [103.0, 106.0, 110.2, 111.7, 112.4, 113.7], "iao_charge": 1.53}], "new_bonds_angstrom": {"N131–Si267": 1.81, "N133–Si267": 1.79, "N134–Si267": 1.79, "O241–Si267": 1.64}, "largest_move_of_a_host_atom_angstrom": {"within 5 Å": 0.27, "beyond": 0.1}, "included_correction_for_periodic_images_eV": 0.12}], "passivated_in_HSE06": [{"charge": "+2", "net_spin_moment_mu_B": 0, "atoms": [{"atom": "Si267", "bonds_angstrom": {"O241": 1.642, "N134": 1.778, "N133": 1.788, "N131": 1.822}, "bond_angles_degrees": [103.7, 105.7, 110.4, 110.9, 111.8, 114.5], "iao_charge": 1.53}, {"atom": "H268", "bonds_angstrom": {"O229": 0.974}, "iao_charge": 0.42}], "new_bonds_angstrom": {"N131–Si267": 1.82, "N133–Si267": 1.79, "N134–Si267": 1.78, "O229–H268": 0.97, "O241–Si267": 1.64}, "largest_move_of_a_host_atom_angstrom": {"within 5 Å": 0.26, "beyond": 0.13}, "included_correction_for_periodic_images_eV": 0.54, "near_atoms_angstrom": {"O241": [-0.12, -0.97, 0.74], "Si267": [-0.15, -1.23, -0.88], "N134": [0.28, 0.35, -1.57], "Si204": [-0.38, 0.44, 1.62], "O261": [-1.25, 1.4, 0.69], "Ga139": [-1.09, 1.74, -1.04], "O243": [1.08, 1.12, 1.93], "Ga150": [2.13, 1.01, -1.02], "N131": [-1.81, -1.77, -1.41], "N133": [0.98, -2.49, -1.46], "O265": [-1.33, 0.25, 2.91], "Si185": [1.94, 2.47, 1.53], "Ga144": [-3.28, -0.52, -1.24], "Ga119": [0.24, 0.44, -3.57], "O238": [1.03, 3.51, 0.72], "H268": [-1.55, -3.75, 1.53], "N102": [-0.23, -1.33, -4.18], "Ga116": [-1.95, -1.85, -3.56], "O229": [-2.45, -3.52, 1.24], "Ga118": [1.07, -2.59, -3.52]}}, {"charge": "+1", "net_spin_moment_mu_B": 1, "atoms": [{"atom": "Si267", "bonds_angstrom": {"O241": 1.639, "N134": 1.782, "N133": 1.785, "N131": 1.822}, "bond_angles_degrees": [99.2, 103.8, 108.6, 110.9, 116.5, 117.8], "iao_charge": 1.54}, {"atom": "H268", "bonds_angstrom": {"N131": 1.027}, "iao_charge": 0.34}, {"atom": "Ga116", "bonds_angstrom": {"N98": 1.926, "N102": 1.93, "N99": 1.935, "Ga144": 2.792}, "bond_angles_degrees": [74.1, 110.1, 113.4, 114.1, 119.0, 121.2], "iao_charge": 0.64, "iao_charge_in_the_clean_stack": 0.85}, {"atom": "N131", "bonds_angstrom": {"H268": 1.027, "Si267": 1.822, "Ga144": 1.96, "Ga143": 2.123}, "bond_angles_degrees": [90.3, 101.0, 105.1, 108.7, 118.1, 128.1], "iao_charge": -0.86, "iao_charge_in_the_clean_stack": -0.85}], "new_bonds_angstrom": {"N131–Si267": 1.82, "N131–H268": 1.03, "N133–Si267": 1.78, "N134–Si267": 1.78, "O241–Si267": 1.64}, "broken_bonds_angstrom": {"Ga116–N131": 3.16}, "largest_move_of_a_host_atom_angstrom": {"within 5 Å": 0.96, "beyond": 0.12}, "hirshfeld_spins": {"Ga116": 0.3, "Ga144": 0.18, "N99": 0.11, "N131": 0.08}, "hyperfine_couplings_MHz": [{"atom": "Ga116", "isotope": "Ga-69", "isotropic": 956.4, "principal_values": [863.2, 865.5, 1140.5]}, {"atom": "Ga144", "isotope": "Ga-69", "isotropic": 271.7, "principal_values": [218.6, 220.2, 376.5]}, {"atom": "H268", "isotope": "H-1", "isotropic": 58.2, "principal_values": [53.4, 55.9, 65.2]}, {"atom": "N131", "isotope": "N-14", "isotropic": 53.6, "principal_values": [50.5, 50.8, 59.5]}], "localised_orbitals": [{"eV": 0.96, "spin": "up", "filling": 1.0, "share_on_the_near_atoms": 0.29, "largest_shares": {"Ga116": 0.29, "Ga144": 0.16, "N99": 0.12, "N131": 0.07}}], "included_correction_for_periodic_images_eV": 0.13}, {"charge": "0", "net_spin_moment_mu_B": 0, "atoms": [{"atom": "Si267", "bonds_angstrom": {"O241": 1.654, "N131": 1.762, "N133": 1.771, "N134": 1.79}, "bond_angles_degrees": [104.4, 105.7, 109.9, 110.5, 112.6, 113.7], "iao_charge": 1.52}, {"atom": "H268", "bonds_angstrom": {"O261": 1.031}, "iao_charge": 0.39}, {"atom": "Ga150", "bonds_angstrom": {"O243": 1.885, "N129": 1.954, "N135": 1.954, "N134": 2.036}, "bond_angles_degrees": [102.8, 105.7, 106.8, 108.8, 110.5, 121.8], "iao_charge": 0.94, "iao_charge_in_the_clean_stack": 0.95}, {"atom": "O153", "bonds_angstrom": {"Si185": 1.615, "Ga136": 1.798}, "bond_angles_degrees": [120.9], "iao_charge": -0.88, "iao_charge_in_the_clean_stack": -0.81}, {"atom": "Si204", "bonds_angstrom": {"O265": 1.613, "O241": 1.661, "O261": 1.722, "Ga144": 2.481}, "bond_angles_degrees": [98.4, 100.0, 100.1, 103.9, 119.7, 130.0], "iao_charge": 1.39, "iao_charge_in_the_clean_stack": 1.78}, {"atom": "O243", "bonds_angstrom": {"Si185": 1.668, "Ga150": 1.885}, "bond_angles_degrees": [113.0], "iao_charge": -0.85, "iao_charge_in_the_clean_stack": -0.9}], "new_bonds_angstrom": {"N131–Si267": 1.76, "N133–Si267": 1.77, "N134–Si267": 1.79, "Ga144–Si204": 2.48, "Ga150–O243": 1.88, "O241–Si267": 1.65, "O261–H268": 1.03}, "broken_bonds_angstrom": {"Ga150–O153": 3.2, "Si204–O243": 3.67}, "largest_move_of_a_host_atom_angstrom": {"within 5 Å": 1.5, "beyond": 0.32}, "included_correction_for_periodic_images_eV": 0.0}], "hydrogen's_vibrations_in_r²SCAN": {"charge": "+2", "stretches_with_only_that_bond's_atoms_moving_per_cm": [{"bond": "O229–H268", "length_angstrom": 0.978, "with_H": {"harmonic": 3544, "anharmonic_fundamental": 3338}, "with_D": {"harmonic": 2580, "anharmonic_fundamental": 2471}}], "harmonic_modes_of_its_H_with_all_other_atoms_held_per_cm": [473, 1135, 3441], "their_zero_point_energy_eV": {"H": 0.313, "D": 0.221}}, "higher_forms_with_the_passivant": {"charge +2": {"r²SCAN": [{"eV_higher": 0.05, "net_spin_moment_mu_B": 0, "new_bonds_angstrom": {"N131–Si267": 1.81, "N133–Si267": 1.8, "N134–Si267": 1.78, "O241–Si267": 1.64, "O247–H268": 0.98}}, {"eV_higher": 0.24, "net_spin_moment_mu_B": 0, "new_bonds_angstrom": {"N131–Si267": 1.8, "N133–Si267": 1.78, "N134–Si267": 1.79, "O241–Si267": 1.66, "O261–H268": 0.98}}, {"eV_higher": 0.97, "net_spin_moment_mu_B": 0, "new_bonds_angstrom": {"N131–Si267": 1.8, "N133–Si267": 1.78, "N134–Si267": 1.78, "Si204–O245": 1.84, "O241–Si267": 1.62, "O241–H268": 0.97}, "broken_bonds_angstrom": {"Ga136–O153": 3.43, "Si204–O241": 3.48}}, {"eV_higher": 1.24, "net_spin_moment_mu_B": 0, "new_bonds_angstrom": {"N131–Si267": 1.82, "N131–H268": 1.02, "N133–Si267": 1.77, "N134–Si267": 1.76, "Ga143–H156": 1.8, "O241–Si267": 1.63}, "broken_bonds_angstrom": {"N131–Ga143": 3.23}}]}, "charge +1": {"r²SCAN": [{"eV_higher": 1.1, "net_spin_moment_mu_B": 1, "new_bonds_angstrom": {"N131–Si267": 1.81, "N133–Si267": 1.8, "N134–Si267": 1.8, "O241–Si267": 1.64}}]}, "charge 0": {"r²SCAN": [{"eV_higher": 0.28, "net_spin_moment_mu_B": 0, "new_bonds_angstrom": {"N131–Si267": 1.78, "N133–Si267": 1.78, "N134–Si267": 1.78, "Ga144–Si204": 2.48, "Ga150–O243": 1.83, "O229–H268": 0.97, "O241–Si267": 1.65}, "broken_bonds_angstrom": {"Ga143–O229": 2.3, "Ga150–O153": 3.44, "Si204–O243": 4.02}}, {"eV_higher": 0.74, "net_spin_moment_mu_B": 0, "new_bonds_angstrom": {"Ga116–Ga144": 2.44, "N131–Si267": 1.81, "N131–H268": 1.02, "N133–Si267": 1.79, "N134–Si267": 1.8, "O241–Si267": 1.65}, "broken_bonds_angstrom": {"Ga116–N131": 3.21}}, {"eV_higher": 1.04, "net_spin_moment_mu_B": 0, "new_bonds_angstrom": {"N131–Si267": 1.76, "N133–Si267": 1.81, "N134–Si267": 1.79, "O229–H268": 0.97, "O241–Si267": 1.66}}, {"eV_higher": 1.15, "net_spin_moment_mu_B": 0, "new_bonds_angstrom": {"N131–Si267": 1.74, "N133–Si267": 1.75, "N134–Si267": 1.75, "Ga144–Si204": 2.44, "Ga150–O243": 1.83, "O241–Si267": 1.78, "O241–H268": 0.98}, "broken_bonds_angstrom": {"Ga150–O153": 3.37, "Si204–O243": 4.08}}, {"eV_higher": 1.31, "net_spin_moment_mu_B": 0, "new_bonds_angstrom": {"N131–Si267": 1.87, "N133–Si267": 1.86, "N134–Si267": 2.04, "O241–Si267": 1.67, "Si267–H268": 1.54}}]}}, "run_times": ["r²SCAN relaxation in our DFT code, 28 runs (266 to 267 atoms): 59 to 561 s each on 16 vCPUs (AMD EPYC, Intel Xeon).", "search of the defect's forms with the learned potential PET-MAD, 6 runs (266 to 267 atoms): 310 to 942 s each on 16 vCPUs (AMD EPYC, Intel Xeon).", "r²SCAN single point with a search for lower states in our DFT code, 4 runs (266 to 267 atoms): 203 to 272 s each on 16 vCPUs (AMD EPYC).", "r²SCAN rough single points on the proposed forms in our DFT code, 18 runs (266 to 267 atoms): 127 to 223 s each on 16 vCPUs (AMD EPYC, AMD EPYC 9755, Intel Xeon 6975P-C).", "r²SCAN relaxation in our DFT code, 42 runs (266 to 267 atoms): 12 to 38 s each on one H100.", "relaxations with a learned potential, and not DFT, 19 runs (266 to 267 atoms): 4 to 22 s each on one shared H100.", "r²SCAN single point with a search for lower states in our DFT code, 8 runs (266 to 267 atoms): 13 to 17 s each on one H100.", "HSE06 relaxation in our DFT code (266 atoms): 371 s on 16 vCPUs (AMD EPYC).", "HSE06 single point with a search for lower states in our DFT code, 3 runs (266 to 267 atoms): 37 to 42 s each on one H200.", "HSE06 relaxation in our DFT code, 7 runs (266 to 267 atoms): 16 to 27 s each on one H100.", "HSE06 single point with a search for lower states in our DFT code, 7 runs (266 to 267 atoms): 40 to 49 s each on one H100.", "HISS single point with a search for lower states in our DFT code, 6 runs (266 to 267 atoms): 56 to 80 s each on one H100.", "HISS single point with a search for lower states in our DFT code (266 atoms): 93 s on one H200.", "TASK single point with a search for lower states in our DFT code, 6 runs (266 to 267 atoms): 13 to 17 s each on one H100.", "TASK single point with a search for lower states in our DFT code (266 atoms): 142 s on 16 vCPUs (AMD EPYC).", "r²SCAN displacements of hydrogen in our DFT code (267 atoms): 867 s on 16 vCPUs (AMD EPYC 9755).", "HSE06 relaxation in our DFT code, 4 runs (267 atoms): 19 to 29 s each on one H200."]}